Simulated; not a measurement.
{"material": "amorphous Zr₀.₆Lu₀.₄O₁.₅₄N₀.₁₇ on 4H-SiC", "family": "amorphous insulators on GaN and silicon carbide", "design": {"channel": "4H-SiC", "host": "Zr", "guest": "Lu", "share": 0.4, "nitrogen": 0.1}, "what": "one cell of amorphous Zr₀.₆Lu₀.₄O₁.₅₄N₀.₁₇", "formula": "Lu14Zr21N6O54", "method": "Quenched from the melt with the learned potential PET-MAD, which also gave the vibrations, and relaxed with its cell in r²SCAN (our DFT code). The gap with vibrations is from one snapshot, so its difference from the gap at rest is noisy. A gap is at Γ. It passes over one filled level for every 20 anions, and up to as many empty ones that are spread over fewer than ten atoms. The optical permittivity is from r²SCAN in VASP.", "check_against_measurements": {"summary": "Barriers for holes were compared with 18 photoemission values from three groups, mostly of simple oxides on GaN. A change of insulator within one group's values was 0.63 eV off, against 1.03 eV for predicting no change, but among the metal oxides alone it was hardly better than predicting no change. Barriers for electrons failed the same check (1.6 eV off, no better than no change), and oxynitrides, the interface's own dipole and the other properties are unchecked.", "properties": {"barrier for holes": {"bar": "missed, with an error in a change of 0.63 eV, where 0.5 was allowed and predicting no change gives 1.03", "least_change_taken_as_resolved": "0.65 eV"}}, "failed": {"barrier for electrons": "an error in a change of 1.63 eV, against a bar of 0.50 and 1.60 for predicting no change"}}, "known_limit": "Against 12 measured cases on GaN and SiC, ten of this method's conduction edges were within about 0.8 eV, as often high as low. MgO's was about 3 eV too low, and that of an oxide of Al and Ti 1.5 eV too high. So a change in the barrier for electrons between insulators was no better than predicting none.", "caveats": ["By our own rule, a cell is partly crystallised if its cations' strongest Bragg peak is over half a perfect crystal's. Glassy ones have 0.15 to 0.4 of it, and some lie between.", "The hybrid's gaps of these glasses can miss those of real films by about 2 eV either way. Silica's is 9.9 eV against a measured 8.9 (Afanas'ev and Stesmans, 2000), and MgO's barriers on GaN are 2.3 eV for holes and 0.1 for electrons, against a measured 1.2 and 2.8 (Supardan and colleagues, 2019)."], "quench_ps": 13.8, "partly_crystallised": false, "density_g_cm3": 6.732, "optical_permittivity_zz": 4.306, "gap_ev": {"r2scan": 3.805, "hse06": 4.739, "dielectric_dependent_pbe0": 5.343, "dielectric_dependent_pbe0_with_vibrations": 4.848}, "cations": {"Lu": {"anions_around": 6.429, "median_bond_angstrom": 2.267}, "Zr": {"anions_around": 6.286, "median_bond_angstrom": 2.132}}, "largest_force_left_ev_angstrom": 0.022, "structure_from_learned_potential": {"lattice_angstrom": [[10.941, 0.0, 0.0], [0.0, 10.941, 0.0], [0.0, 0.0, 10.941]], "sites_fractional": [["N", 0.9982, 0.8968, 0.7892], ["Zr", 0.0852, 0.7549, 0.875], ["O", 0.8108, 0.522, 0.32], ["O", 0.9096, 0.4151, 0.7063], ["Zr", 0.637, 0.1307, 0.2694], ["Zr", 0.0268, 0.7943, 0.5876], ["N", 0.4439, 0.0019, 0.3833], ["N", 0.5456, 0.8487, 0.969], ["O", 0.5053, 0.6901, 0.7242], ["O", 0.1799, 0.9968, 0.3179], ["Lu", 0.0071, 0.3807, 0.5393], ["O", 0.2887, 0.4565, 0.2872], ["Zr", 0.517, 0.8398, 0.2856], ["O", 0.9365, 0.9567, 0.5356], ["Zr", 0.5402, 0.6059, 0.5601], ["Lu", 0.7505, 0.8458, 0.0752], ["Lu", 0.5901, 0.0702, 0.9515], ["O", 0.2371, 0.1812, 0.1088], ["Zr", 0.3573, 0.2746, 0.0003], ["N", 0.004, 0.2682, 0.1406], ["Zr", 0.861, 0.3399, 0.2404], ["Lu", 0.6357, 0.5787, 0.2419], ["O", 0.3905, 0.1655, 0.5919], ["O", 0.5814, 0.7604, 0.4518], ["O", 0.1949, 0.0664, 0.6621], ["O", 0.8388, 0.2837, 0.4348], ["O", 0.7207, 0.4397, 0.8465], ["O", 0.6563, 0.3473, 0.2122], ["Zr", 0.2721, 0.0197, 0.4888], ["O", 0.1326, 0.6545, 0.2572], ["Lu", 0.7668, 0.8349, 0.4622], ["O", 0.0357, 0.6008, 0.5049], ["N", 0.854, 0.74, 0.6414], ["O", 0.9459, 0.7886, 0.3658], ["O", 0.9825, 0.5997, 0.8864], ["O", 0.6186, 0.9739, 0.1684], ["O", 0.2998, 0.2506, 0.8243], ["O", 0.2828, 0.2164, 0.343], ["Zr", 0.1616, 0.3164, 0.2245], ["Zr", 0.5511, 0.0637, 0.558], ["Lu", 0.6681, 0.3699, 0.5095], ["Lu", 0.311, 0.5769, 0.1272], ["O", 0.7006, 0.217, 0.6288], ["O", 0.454, 0.6747, 0.2323], ["O", 0.699, 0.7649, 0.2499], ["Zr", 0.5585, 0.6815, 0.9042], ["O", 0.3741, 0.6686, 0.9593], ["Zr", 0.8022, 0.889, 0.7629], ["Zr", 0.0327, 0.0896, 0.7478], ["O", 0.1976, 0.4079, 0.5542], ["O", 0.0005, 0.1957, 0.5925], ["O", 0.4056, 0.9434, 0.6153], ["O", 0.6244, 0.5733, 0.044], ["O", 0.5372, 0.0712, 0.7632], ["O", 0.8452, 0.0835, 0.7283], ["Zr", 0.354, 0.0638, 0.7721], ["Lu", 0.9048, 0.1107, 0.0446], ["O", 0.1964, 0.4176, 0.0544], ["O", 0.2785, 0.8895, 0.8264], ["O", 0.7467, 0.2169, 0.9609], ["Lu", 0.4528, 0.346, 0.2963], ["O", 0.3601, 0.6401, 0.5298], ["O", 0.6904, 0.9402, 0.6194], ["O", 0.5511, 0.4911, 0.3948], ["O", 0.0336, 0.4176, 0.3361], ["Lu", 0.0091, 0.4, 0.9793], ["Zr", 0.3579, 0.8579, 0.9927], ["O", 0.5283, 0.268, 0.9369], ["O", 0.1673, 0.7925, 0.039], ["O", 0.8034, 0.158, 0.2062], ["O", 0.7163, 0.5424, 0.5996], ["O", 0.1992, 0.8507, 0.5203], ["Zr", 0.9685, 0.6108, 0.337], ["O", 0.7492, 0.7272, 0.868], ["Zr", 0.3338, 0.0698, 0.2255], ["O", 0.8389, 0.4324, 0.0766], ["Zr", 0.8084, 0.27, 0.7915], ["O", 0.933, 0.92, 0.118], ["O", 0.4776, 0.1831, 0.1723], ["O", 0.7104, 0.0293, 0.4148], ["O", 0.3855, 0.0584, 0.965], ["Zr", 0.8398, 0.1146, 0.536], ["Lu", 0.0868, 0.8552, 0.2191], ["Zr", 0.8262, 0.5815, 0.751], ["Lu", 0.3258, 0.7741, 0.6665], ["O", 0.5017, 0.4285, 0.6196], ["Lu", 0.2241, 0.5593, 0.435], ["O", 0.358, 0.8914, 0.1756], ["O", 0.7694, 0.9784, 0.9345], ["O", 0.4397, 0.4188, 0.0994], ["O", 0.1471, 0.7026, 0.7118], ["Lu", 0.3429, 0.3377, 0.6538], ["O", 0.5643, 0.2234, 0.42], ["Zr", 0.6497, 0.3864, 0.0186], ["N", 0.9842, 0.2221, 0.8731]]}, "structure_after_r2scan": {"lattice_angstrom": [[11.468, -0.075, -0.319], [-0.075, 10.501, -0.032], [-0.319, -0.032, 10.892]], "sites_fractional": [["N", 0.9983, 0.8918, 0.791], ["Zr", 0.0901, 0.7527, 0.8812], ["O", 0.8393, 0.4901, 0.3903], ["O", 0.8614, 0.4136, 0.6481], ["Zr", 0.643, 0.1451, 0.2648], ["Zr", 0.0271, 0.7824, 0.596], ["N", 0.4478, 0.0068, 0.3967], ["N", 0.5201, 0.8612, 0.914], ["O", 0.4609, 0.6578, 0.7182], ["O", 0.2025, 0.9728, 0.3243], ["Lu", 0.9904, 0.3779, 0.5219], ["O", 0.2828, 0.4465, 0.2977], ["Zr", 0.5182, 0.8418, 0.2956], ["O", 0.9282, 0.9238, 0.5056], ["Zr", 0.5013, 0.6059, 0.5407], ["Lu", 0.7891, 0.9008, 0.1703], ["Lu", 0.6096, 0.051, 0.9552], ["O", 0.2553, 0.1913, 0.115], ["Zr", 0.3945, 0.2829, 0.033], ["N", 0.0008, 0.2586, 0.1242], ["Zr", 0.8793, 0.3141, 0.241], ["Lu", 0.5825, 0.5541, 0.2126], ["O", 0.4077, 0.2035, 0.5716], ["O", 0.5787, 0.7585, 0.4636], ["O", 0.218, 0.1387, 0.6721], ["O", 0.8305, 0.2365, 0.4051], ["O", 0.8121, 0.4275, 0.8787], ["O", 0.6952, 0.3477, 0.1978], ["Zr", 0.2755, 0.0405, 0.4967], ["O", 0.1307, 0.6449, 0.2611], ["Lu", 0.7631, 0.7983, 0.4569], ["O", 0.038, 0.6304, 0.4793], ["N", 0.8547, 0.727, 0.6383], ["O", 0.9076, 0.7725, 0.2875], ["O", 0.9797, 0.6079, 0.8824], ["O", 0.6009, 0.9857, 0.1613], ["O", 0.3465, 0.2781, 0.8472], ["O", 0.2617, 0.2011, 0.3654], ["Zr", 0.161, 0.3151, 0.2141], ["Zr", 0.5525, 0.0809, 0.574], ["Lu", 0.709, 0.3841, 0.4958], ["Lu", 0.2906, 0.5912, 0.138], ["O", 0.7128, 0.2099, 0.6209], ["O", 0.4418, 0.6737, 0.2492], ["O", 0.6721, 0.7474, 0.247], ["Zr", 0.5425, 0.6793, 0.8863], ["O", 0.3787, 0.6697, 0.9707], ["Zr", 0.807, 0.8804, 0.7687], ["Zr", 0.0513, 0.0862, 0.7351], ["O", 0.1554, 0.4269, 0.5855], ["O", 0.9873, 0.182, 0.5813], ["O", 0.3979, 0.9664, 0.6314], ["O", 0.6253, 0.5461, 0.0123], ["O", 0.5431, 0.0973, 0.7666], ["O", 0.862, 0.0656, 0.7226], ["Zr", 0.3696, 0.0835, 0.792], ["Lu", 0.9192, 0.1022, 0.0143], ["O", 0.1715, 0.4408, 0.0667], ["O", 0.2632, 0.9197, 0.8349], ["O", 0.7618, 0.1998, 0.9248], ["Lu", 0.424, 0.323, 0.3929], ["O", 0.3398, 0.6998, 0.5034], ["O", 0.7018, 0.9457, 0.6036], ["O", 0.5629, 0.4795, 0.3962], ["O", 0.0395, 0.3918, 0.3345], ["Lu", 0.0005, 0.4209, 0.9805], ["Zr", 0.3616, 0.8635, 0.9893], ["O", 0.562, 0.26, 0.9881], ["O", 0.182, 0.7789, 0.0486], ["O", 0.7968, 0.1277, 0.1686], ["O", 0.6538, 0.5271, 0.6326], ["O", 0.17, 0.9033, 0.5689], ["Zr", 0.9585, 0.5932, 0.2974], ["O", 0.7145, 0.7132, 0.8293], ["Zr", 0.341, 0.067, 0.2387], ["O", 0.8944, 0.488, 0.1388], ["Zr", 0.8331, 0.2572, 0.7681], ["O", 0.9688, 0.9374, 0.1125], ["O", 0.4709, 0.2087, 0.2145], ["O", 0.7296, 0.9893, 0.3678], ["O", 0.4064, 0.0708, 0.9791], ["Zr", 0.8318, 0.0801, 0.5234], ["Lu", 0.0973, 0.8448, 0.2165], ["Zr", 0.8025, 0.5781, 0.7405], ["Lu", 0.3149, 0.7882, 0.675], ["O", 0.3821, 0.4558, 0.5381], ["Lu", 0.2176, 0.5576, 0.4451], ["O", 0.3731, 0.8936, 0.1735], ["O", 0.7753, 0.9434, 0.9507], ["O", 0.4299, 0.4487, 0.113], ["O", 0.1533, 0.6967, 0.7223], ["Lu", 0.2972, 0.337, 0.6647], ["O", 0.5928, 0.219, 0.4295], ["Zr", 0.6972, 0.3745, 0.0104], ["N", 0.0033, 0.2236, 0.8533]]}, "run_times": ["r²SCAN and HSE06 on the channel's crystal in our DFT code (8 atoms): 8 s on 16 vCPUs (Intel Xeon).", "melt, quench and vibrations of the glass with PET-MAD, 6 runs (95 atoms): 1,114 to 2,303 s each on 4 vCPUs (AMD EPYC, Intel Xeon).", "r²SCAN relaxation of the glass in our DFT code, 6 runs (95 atoms): 210 to 683 s each on 16 vCPUs (Intel Xeon).", "levels of the glass in our DFT code, once with HSE06 and twice with dielectric-dependent PBE0, 6 runs (95 atoms): 514 to 1,696 s each on 16 vCPUs (Intel Xeon).", "melt and quench of the insulator on the channel with PET-MAD, 10 runs (274 atoms): 1,261 to 1,899 s each on 16 vCPUs (AMD EPYC).", "r²SCAN relaxation of the stack in our DFT code, 10 runs (370 atoms): 257 to 651 s each on 16 vCPUs (Intel Xeon)."]}